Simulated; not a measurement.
{"formula": "MgVAs2O7", "space_group": "P2_1/c", "property": "relaxed structure and formation energy", "method": {"name": "r²SCAN+U (U = 1 eV on V)", "program": "dft", "known_error": "On oxides and halides with a U in our tests, it missed measured formation enthalpies by 0.03 eV per atom and volumes by 1% on average. Its competing phases and elements may have used any of our builds. Put on one zero, their energies agreed within 0.13 meV per atom in nine of ten, but about one magnetic run in fifty ended in another state."}, "notes": ["A learned potential took the relaxation's first steps, and DFT finished it. No distortion of lower symmetry was looked for, except any that an order of spins or orbitals brings, so the crystal may be unstable against one.", "The hull is built from a list of measured and predicted phases of these elements, in the same method. Most of those were relaxed by a learned potential and then loosely by DFT, which in a few left the potential's cell as it was.", "The energies of the metals with a U, and of O₂, F₂ and Cl₂, each have a shift that is fitted to measured formation enthalpies.", "A label such as As1 counts that element's sites, in the structure's order.", "The formation energy is relative to hcp Mg, V's fitted energy, black As (not its usual form) and O₂'s fitted energy.", "In our tests on six oxides and oxyhalides of Ti or V with one d electron, the gap in r²SCAN with a U was 0.1 to 0.7 eV too narrow in three, but about 0.8 too wide in the three whose measured gaps are only 0.1 to 0.2 eV.", "r²SCAN+U can choose the wrong magnetic order, or give one to a crystal that really has none.", "A U can give moments to a compound with one d electron that really has none, as it does the metal SrVO₃, and VO₂, whose ions really pair."], "caution": "Some of these results are doubtful; see the notes after them.", "values": {"formation_energy_eV_per_atom": -1.987, "energy_above_hull_meV_per_atom": 70, "band_gap_eV": 2.15, "gap_is_direct": false, "least_direct_gap_eV": 2.19, "density_g_per_cm3": 3.99, "volume_Å3_per_atom": 12.75, "magnetic_order": "ferromagnetic", "kind_of_order_is_decided_in_this_method": false, "net_moment_μB_per_formula_unit": 1.0, "dimensions_of_bonding": 3, "is_polar": false, "nearest_neighbours_Å": {"V–O": 1.63, "As–O": 1.68, "Mg–O": 2.01}, "neighbours": {"Mg": "6 O at 2.01 to 2.37 Å", "V": "5 O (1 at 1.63, 3 at 1.90 to 1.93 and 1 at 2.18 Å) [distorted VO₅ trigonal bipyramid]", "As1": "4 O (2 at 1.68, 1 at 1.69 and 1 at 1.73 Å) [AsO₄ tetrahedron, angles 99 to 116°]", "As2": "3 O (1 at 1.77, 1 at 1.81 and 1 at 1.85 Å) [AsO₃ trigonal pyramid]", "O1": "1 As at 1.68 Å and 2 Mg at 2.01 and 2.20 Å", "O2": "1 As at 1.69 Å and 1 V at 1.90 Å (As–O–V 164°)", "O3": "2 As at 1.73 and 1.85 Å (120° apart)", "O4": "1 As at 1.68 Å, 1 V at 2.18 Å and 1 Mg at 2.37 Å", "O5": "1 V at 1.63 Å and 1 Mg at 2.04 Å", "O6 and O7": "1 As at 1.77 to 1.81 Å, 1 V at 1.92 to 1.93 Å and 1 Mg at 2.11 to 2.12 Å"}, "shortest_distances_of_other_pairs_Å": {"Mg–V": 3.1, "Mg–Mg": 3.33}, "lowest_mixture_of_other_formulas": [{"formula": "Mg2As2O7", "space_group": "C2/m", "share_of_atoms": 0.5, "formation_energy_eV_per_atom": -2.141, "structure_is_from": "the Materials Project"}, {"formula": "V3As2O9", "space_group": "Cm", "share_of_atoms": 0.424, "formation_energy_eV_per_atom": -2.084, "structure_is_from": "the Materials Project"}, {"formula": "As2O3", "space_group": "P2_1/c", "share_of_atoms": 0.076, "formation_energy_eV_per_atom": -1.354, "structure_is_from": "the Materials Project"}], "energy_above_that_mixture_meV_per_atom": 70}, "structure": {"cell": {"a": 7.809, "b": 8.01, "c": 10.544, "beta": 121.68}, "sites": [["Mg", "4e", 0.2302, 0.0732, 0.119], ["V", "4e", 0.3138, 0.0527, 0.7049], ["As", "4e", 0.0319, 0.7224, 0.7331], ["As", "4e", 0.4486, 0.7157, 0.0261], ["O", "4e", 0.0215, 0.5767, 0.6149], ["O", "4e", 0.1396, 0.6018, 0.219], ["O", "4e", 0.1773, 0.666, 0.9184], ["O", "4e", 0.1901, 0.2458, 0.7792], ["O", "4e", 0.2555, 0.1854, 0.5704], ["O", "4e", 0.4375, 0.5915, 0.6111], ["O", "4e", 0.491, 0.5892, 0.1773]], "relaxed_in": "r²SCAN+U (U = 1 eV on V)", "before_relaxation": {"source": "a calculated one from the Materials Project", "space_group": "P2_1/c", "cell": {"a": 7.81, "b": 8.012, "c": 10.545, "beta": 121.86}, "sites": [["Mg", "4e", 0.2295, 0.073, 0.1184], ["V", "4e", 0.314, 0.052, 0.7039], ["As", "4e", 0.0303, 0.7224, 0.7324], ["As", "4e", 0.4497, 0.7161, 0.0256], ["O", "4e", 0.0197, 0.575, 0.6145], ["O", "4e", 0.1401, 0.6017, 0.2186], ["O", "4e", 0.1771, 0.6665, 0.9187], ["O", "4e", 0.1925, 0.2459, 0.7793], ["O", "4e", 0.2551, 0.1868, 0.5682], ["O", "4e", 0.4376, 0.5914, 0.6114], ["O", "4e", 0.4921, 0.5883, 0.177]]}}, "notes_on_the_results": {"notes": ["The lowest orders that were compared lie within 1 meV per magnetic atom of each other, so in this method the crystal would order only below about 10 K, if at all, unless other pairs of spins couple more strongly.", "Through its 6 O, Mg shares edges with 1 Mg and 2 V, and corners with 5 As. Through its 5 O, V shares edges with 2 Mg, and corners with 4 As. Through its 4 O, As1 shares corners with 3 Mg, 2 V and 1 As (As–O–As 120°). Through its 3 O, As2 shares corners with 2 Mg, 2 V and 1 As (As–O–As 120°).", "No other structure of this formula was found to lie lower.", "The magnetic order is undecided, since the lowest states are too close to rank with confidence.", "The gap depends on the order: in r²SCAN+U and on the same k-points, another state, with opposed spins and no net moment, has a gap that is 0.09 eV wider.", "Occupations of the d shells' natural orbitals, out of 1 for each spin, with U = 1 eV on V: V, majority 0.98, 0.37, 0.31, 0.27, 0.22 and minority 0.31, 0.26, 0.23, 0.20, 0.08.", "The electrons with a U may settle in several states, and this is the lowest that a search found in this cell.", "The band gap is indirect, from the zone-boundary point k = (0.5, 0, 0) to Γ. Both edges of the gap belong to the majority spin. The least direct gap within one spin lies at a point near k = (0.41, 0, 0.11). Here k is in the reciprocal axes of the conventional cell."]}, "run_times": {"relaxation_and_ground_state": ["The learned potential PET-OMat, first guess at the structure, which DFT may not use (44 atoms): 12 s on 4 vCPUs (AMD EPYC).", "r²SCAN+U single point, 24 runs: from 8 s (44 atoms, 12 k-points, spin-polarised, light settings) to 3.8 min (44 atoms, 72 k-points, spin-polarised) on 16 vCPUs, summing to 20 min.", "r²SCAN+U search for the lowest filling of the orbitals, 2 runs (44 atoms, 6 k-points, spin-polarised, light settings): 60 to 69 s each on 4 vCPUs (Intel Xeon).", "r²SCAN+U relaxation (44 atoms, 3×3×3 k-mesh, spin-polarised, 10 steps): 83 s on 16 vCPUs (Intel Xeon).", "r²SCAN+U single point with band energies, 3 runs (44 atoms, 72 k-points, spin-polarised): from 25 s (bands at 10 k-points) to 2.4 min (bands at 56 k-points) on 16 vCPUs, summing to 4.7 min.", "Together these used 7.2 vCPU-hours."]}}